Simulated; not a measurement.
{"formula": "Y2Ni3", "space_group": "Immm", "property": "relaxed structure and formation energy", "method": {"name": "r²SCAN", "program": "dft", "known_error": "On magnetic metals in our tests, it missed measured formation enthalpies by 0.08 eV per atom and volumes by 2% on average. Its competing phases and elements may have used any of our builds. Put on one zero, their energies agreed within 0.13 meV per atom in nine of ten, but about one magnetic run in fifty ended in another state."}, "notes": ["A learned potential took the relaxation's first steps, and DFT finished it. No distortion of lower symmetry was looked for, except any that an order of spins or orbitals brings, so the crystal may be unstable against one.", "The hull is built from a list of measured and predicted phases of these elements, in the same method. Most of those were relaxed by a learned potential and then loosely by DFT, which in a few left the potential's cell as it was.", "In our tests the cohesive energies of 22 transition metals missed by 0.4 eV per atom on average, and a compound carries its elements' errors in proportion.", "The states at the Fermi level are averaged over about 0.1 eV.", "A label such as Ni1 counts that element's sites, in the structure's order.", "The formation energy is relative to hcp Y (ferromagnetic in r²SCAN, unlike the real metal; the moments lower that metal by about 40 meV per Y atom) and ferromagnetic fcc Ni."], "caution": "Some of these results are doubtful; see the notes after them.", "values": {"formation_energy_eV_per_atom": -0.341, "energy_above_hull_meV_per_atom": 31, "cohesive_energy_eV_per_atom": 4.78, "band_gap_eV": 0.0, "states_at_fermi_level_per_eV_per_atom": 0.97, "unenhanced_sommerfeld_coefficient_mJ_per_K2_per_mol_of_atoms": 2.29, "density_g_per_cm3": 6.78, "volume_Å3_per_atom": 17.33, "magnetic_order": "ferromagnetic", "kind_of_order_is_decided_in_this_method": false, "net_moment_μB_per_formula_unit": 0.22, "dimensions_of_bonding": 3, "is_polar": false, "nearest_neighbours_Å": {"Ni–Ni": 2.44, "Y–Ni": 2.8}, "neighbours": {"Y": "10 Ni at 2.80 to 3.26 Å and 5 Y (1 at 3.23 and 4 at 3.39 Å)", "Ni1": "4 Ni at 2.44 Å and 8 Y (4 at 2.99 and 4 at 3.26 Å) [icosahedron]", "Ni2": "4 Ni (2 at 2.44, 1 at 2.51 and 1 at 2.53 Å) and 6 Y (2 at 2.80 and 4 at 2.92 Å)"}, "lowest_mixture_of_other_formulas": [{"formula": "Y15Ni32", "space_group": "F-43m", "share_of_atoms": 0.553, "formation_energy_eV_per_atom": -0.371, "structure_is_from": "the Materials Project"}, {"formula": "YNi", "space_group": "Pnma", "share_of_atoms": 0.447, "formation_energy_eV_per_atom": -0.374, "structure_is_from": "the Materials Project"}], "energy_above_that_mixture_meV_per_atom": 31}, "structure": {"cell": {"a": 4.172, "b": 5.042, "c": 8.238}, "sites": [["Y", "4i", 0, 0, 0.3039], ["Ni", "2b", 0, 0.5, 0.5], ["Ni", "4g", 0, 0.2507, 0]], "relaxed_in": "r²SCAN", "before_relaxation": {"source": "a calculated one from the Alexandria database", "space_group": "Immm", "cell": {"a": 4.189, "b": 5.111, "c": 8.28}, "sites": [["Y", "4i", 0, 0, 0.3027], ["Ni", "2b", 0, 0.5, 0.5], ["Ni", "4g", 0, 0.256, 0]]}}, "notes_on_the_results": {"notes": ["Another structure of this formula, one built by analogy with a form of La₂Ni₃, in space group Cmce, lies 18 meV per atom below the crystal. That structure has a formation energy of −0.359 eV per atom and 17.3 Å³ per atom, and is listed with 10 atoms in its primitive cell. On its own mesh of k-points, that structure's gap is zero in r²SCAN.", "The magnetic order is undecided, since the lowest states are too close to rank with confidence. DFT often gives a metal weak moments that the real one lacks, so this one's may not be real."]}, "run_times": {"relaxation_and_ground_state": ["The learned potential PET-OMat, first guess at the structure, which DFT may not use (5 atoms): 10 s on 4 vCPUs (AMD EPYC).", "r²SCAN single point, 8 runs: from 6 s (5 atoms, 120 k-points, spin-polarised) to 21 s (5 atoms, 960 k-points, spin-polarised) on 4 vCPUs (AMD EPYC), summing to 93 s.", "r²SCAN single point, 4 runs (10 atoms, spin-polarised): from 9 s (240 k-points, light settings) to 24 s (216 k-points, light settings) on 16 vCPUs (AMD EPYC), summing to 51 s.", "r²SCAN relaxation (5 atoms, 480 k-points, spin-polarised, 5 steps): 13 s on 16 vCPUs (Intel Xeon).", "r²SCAN single point with band energies (5 atoms, 960 k-points, bands at 369 k-points, spin-polarised): 12 s on 16 vCPUs (AMD EPYC).", "Together these used 27 vCPU-minutes."]}}